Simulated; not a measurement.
{"title": "Selective deposition: binding and first reactions of Ru(acac)₂(CO)₂ [bis(acetylacetonato)dicarbonylruthenium] on amorphous Ta₂O₅ with 4.7 OH per nm²", "notation": "A star marks what is bound to the surface. acac is acetylacetonato and CO is carbonyl.", "series": [{"series": "Selective deposition: Ru(acac)₂(CO)₂ [bis(acetylacetonato)dicarbonylruthenium] on each surface", "what_changes": "the surface"}, {"series": "Selective deposition: each precursor on amorphous Ta₂O₅ with 4.7 OH per nm²", "what_changes": "the precursor"}], "method": {"slab": "The slab was cut from a glass that the learned potential PET-MAD-S 1.6 quenched from the melt, and that r²SCAN+rVV10 relaxed to zero stress. Its lower part is held, and carries three split water molecules. That potential placed the water, and annealed the slab, and r²SCAN+rVV10 then chose among several forms. For this record DFT relaxed all but the 49 held atoms of the slab's 102 (Ta₂₄H₁₂O₆₆), in a periodic cell of 11.13 by 11.42 Å at 92° (1.27 nm²) that is 35 Å high.", "dft": "Plane-wave PAW DFT, with a cutoff of 540 eV (around which the plane waves fade out), the Γ point alone, Gaussian smearing of 0.01 eV and a dipole correction. Each gas is one molecule in a box, at the same cutoff. Structures were converged on r²SCAN+rVV10's own forces, to 0.03 eV/Å unless a doubt says otherwise, by our optimiser, in which a learned potential only chooses the next point. Each energy is then a single point with a search for lower electronic states, magnetic ones included. The values in HSE06-D3(BJ), optB88-vdW, rev-vdW-DF2 and ωB97M-V are such single points on r²SCAN+rVV10's structures, and not those methods' own minima or saddles.", "search_for_poses": "Poses of the whole molecule were proposed by the learned potential PET-MAD-S 1.6.0 and another learned potential, from 240 starts and by brief heating. DFT relaxed 7 of the lowest. The bound state is the lowest that stayed whole, of those and of the reactions' own starts, and a lower one may exist.", "search_for_reactions": "The sorts of reaction were chosen by rule, from the molecule's groups and the face's sites. Each was searched with the potential PET-MAD (PET-MAD-S 1.6, learned from r²SCAN without spin), with D3(BJ) added, from many docked starts at a few sites of each kind and from the lowest poses, by climbing from half-made bonds and by driving them. A second search with a learned potential proposed further paths. DFT followed the likeliest paths of the likeliest sorts, going by their tops and by how firmly their products are held. A product is its own path's, where one was joined, and a lower one may lie at another site. A saddle has a negative curvature in DFT, and was followed down on both sides. No barrier was searched for between the gas, the bound state and a path's own start. A lower path, or another reaction altogether, may exist.", "warnings": "The optimiser's points go through the program's interface for dynamics, which can warn of a trajectory's energy whenever the search jumps to an unrelated structure. A real change of electronic state at a given structure shows against its single point, and is then listed as a doubt.", "states": "All of these are r²SCAN+rVV10's, unless a key names another method. An atom's number is its place in the cell, and a bonded neighbour is any atom within about 1.3 times the sum of the covalent radii, which at a saddle can be a mere contact. Energies count from the surface before the step, with any arriving gas far away. An imaginary wavenumber is from DFT's curvature along a direction that the optimiser's model gave, so its size is a lower limit. A slab's gap and edges are those of the whole thin slab at its k-points, surface states and underside included, so they aren't the material's own. Where a molecule has no bound empty level, its LUMO is a state of its box. The dipole is the whole cell's, and is positive where its positive end is on top. Lists of vibrations hold the other atoms still, and so can give a smaller imaginary one. Positions are those of the molecule and the atoms that hold it, with the vacuum along +z."}, "known_errors": ["This method's transition states missed our check against measurements: r²SCAN+rVV10 put 18 of 19, mostly of small molecules on silicon and metals, lower against the gas than experiments do, and was off by 0.38 eV on average (76% of their mean size, or 3.7 decades in a rate at 250 °C), and rev-vdW-DF2 by 0.30 eV (59%). A second check judged r²SCAN+rVV10's mean errors by pass marks that we fixed beforehand. Its measurements are mostly of small molecules, and its desorptions mostly of weakly bound ones, near 200 K. The 55 free-energy barriers to desorption from metals were 22% off, mostly too high, which passes, but is no better than guessing one value for all (rev-vdW-DF2 was 30% off, mostly too low, and misses). Without Au and Ag r²SCAN+rVV10's error is 32%, which would miss. The 31 on bare oxides and graphite were 18% off, which passes (rev-vdW-DF2 was 29% off, and misses). The 20 prefactors of desorption were 1.5 decades off, mostly too high, which only just passes, but is no better than guessing one value for all. The 16 free-energy barriers to a first reaction on metals were 26% off, mostly too low, which misses (rev-vdW-DF2 was 26% off, mostly too low, and misses). The 14 free-energy barriers to a layer's decomposition on metals were 51% off, mostly too high, which misses, and is no better than guessing one value for all (rev-vdW-DF2 was 50% off, and misses). The worst was four times too high, in a perfect layer that left its fragments no free site, and 3 more layers gave no value. The 10 chances that a precursor reacts at a collision were 4.2 decades off, too high in 8, which misses, and is no better than guessing one value for all (rev-vdW-DF2 was 4.0 decades off, too high in 8, and misses). About half of those references are our estimates from the dose that saturates a face, whereas the calculation is for its best site. The 12 chances that H₂ or CH₄ reacts at a collision with a metal were 1.6 decades off, too high in 12, which passes (rev-vdW-DF2 was 1.0 decades off, too high in 10, and passes). The 43 full layers' densities were 27% off, which misses. On metals the outcome was right for 42 of 43 molecules that react on heating, and 18 of 27 that leave whole, which misses. Another 5 of its slowest cases hadn't ended. No rate was checked for a precursor of Mo, Ru or Hf, on a native oxide, or for any precursor on a layer.", "In r²SCAN+rVV10, 39 bound states moved by 0.02 eV on average (1% of the binding), and by 0.2 eV at most. The tops of 34 fastest reactions moved by 0.11 eV (11% of the barrier): four were lower by 0.1 to 0.5 eV, and three were higher, the worst by 0.8 and 1.2 eV. Once a slower reaction's top fell by 0.5 eV, which made it the fastest. Both searches share their potentials and their rules for sites, so they can miss the same path.", "Outside the rates, energies are electronic ones, extrapolated to no smearing, with no zero-point, thermal or entropy terms and no spin–orbit coupling. They hold for this slab and coverage, and the slab's size wasn't varied for this case.", "The face is one ideal slab, without steps, defects or impurities other than any that its description names, and it carries one such molecule in each cell.", "These are calculated steps on ideal slabs, and no forecast of whether or where a film grows, even where the methods agree. A rule that we built on such steps called 22 of 50 published cases of selective deposition rightly (44%), where always saying “no selectivity” gets 25.", "The Ta₂O₅ slab isn't in its lowest form. The values here count from the slab as it was prepared, unless they say otherwise."], "doubts": ["This is one patch of 1.3 nm² of one glass, whose sites differ from each other and from other patches'.", "Some of these results are doubtful; see the notes after them."], "binding": {"value": {"quantity": "adsorption energy, which is negative where it binds. With its sign turned it's the barrier to desorption, if none lies in the way of adsorption", "eV": {"r²SCAN+rVV10": -1.73, "HSE06-D3(BJ)": -1.9, "optB88-vdW": -1.91, "rev-vdW-DF2": -1.48, "ωB97M-V": -1.8}, "agreement": "The slab's 5 methods with dispersion agree on the sign, and span 0.43 eV, or 25% of r²SCAN+rVV10's value."}, "relaxed_poses_above_the_lowest_in_r²SCAN+rVV10_eV": "0.00, 0.00, 0.00, 0.08, 0.20, 0.58, 0.58. These are the relaxations' own energies, before any search for a lower magnetic state.", "held_by": "3 hydrogen bonds between its O and the face's H", "shortest_distances_Å": {"its O to the face's H": 1.74}, "states": {"the surface alone": {"bonded_neighbours_Å": {"H96": "O79 0.96", "H99": "O82 0.96"}, "bader_charges_e": {"H96": 0.6, "H99": 0.62}, "gap_eV": {"r²SCAN+rVV10": 3.77, "HSE06-D3(BJ)": 4.87}, "band_edges_from_the_vacuum_eV": {"r²SCAN+rVV10": {"highest_filled": -6.63, "lowest_empty": -2.87}, "HSE06-D3(BJ)": {"highest_filled": -7.41, "lowest_empty": -2.54}}, "dipole_e_Å": 0.37}, "the free molecule": {"bonded_neighbours_Å": {"Ru103": "C134 1.86, C132 1.86, O120 2.05, O110 2.05, O124 2.06, O106 2.06", "O106": "C105 1.27, Ru103 2.06", "O124": "C122 1.27, Ru103 2.06"}, "bader_charges_e": {"Ru103": 1.44, "O106": -1.18, "O124": -1.18}, "homo_lumo_gap_eV": {"r²SCAN+rVV10": 3.42, "HSE06-D3(BJ)": 4.34}}, "the bound molecule": {"bonded_neighbours_Å": {"H96": "O79 0.98", "H99": "O82 0.99", "Ru103": "C132 1.85, C134 1.85, O110 2.04, O120 2.09, O124 2.12, O106 2.12", "O106": "C105 1.29, Ru103 2.12", "O124": "C122 1.29, Ru103 2.12"}, "bader_charges_e": {"H96": 0.64, "H99": 0.65, "Ru103": 1.41, "O106": -1.2, "O124": -1.2, "sum over the atoms from the gas": 0.08}, "gap_eV": {"r²SCAN+rVV10": 3.09, "HSE06-D3(BJ)": 3.97}, "dipole_e_Å": 0.27}}, "vibrations": {"method": "r²SCAN+rVV10, harmonic, with imaginary wavenumbers written as negative", "moving_atoms": "C12H17O6Ru", "zero_point_energy_less_the_reactants_eV": 0.08, "wavenumbers_per_cm": [3474, 3258, 3208, 3206, 3181, 3142, 3141, 3134, 3130, 3107, 3102, 3098, 3095, 3034, 3031, 3029, 3023, 2102, 2033, 1577, 1567, 1563, 1557, 1481, 1477, 1474, 1473, 1464, 1461, 1450, 1437, 1416, 1400, 1381, 1378, 1376, 1372, 1297, 1291, 1236, 1226, 1060, 1048, 1046, 1045, 1039, 1035, 1032, 1020, 1018, 953, 951, 951, 949, 845, 841, 815, 789, 758, 723, 696, 690, 675, 665, 658, 651, 645, 617, 593, 558, 556, 549, 528, 517, 491, 468, 446, 441, 425, 322, 308, 290, 276, 267, 242, 229, 193, 183, 174, 168, 165, 151, 134, 128, 118, 113, 107, 100, 94, 87, 75, 70, 62, 49, 46, 42, 32, 28]}, "positions_Å": "O79 -3.19 10.66 16.17; O82 -2.59 4.28 17.58; H96 -2.84 10.08 16.89; H99 -2.94 5.09 18.02; Ru103 -2.92 7.98 19.62; C104 -0.18 9.83 16.77; C105 -0.81 8.80 17.66; O106 -2.07 8.92 17.93; C107 0.00 7.75 18.10; C108 -0.37 6.68 18.90; C109 0.52 5.48 19.00; O110 -1.44 6.58 19.60; H111 0.86 9.98 17.06; H112 -0.72 10.77 16.79; H113 -0.15 9.47 15.74; H114 1.00 7.74 17.69; H115 1.49 5.66 18.53; H116 0.65 5.19 20.04; H117 0.03 4.65 18.49; C118 -6.91 9.65 19.49; C119 -5.78 8.69 19.36; O120 -4.59 9.20 19.36; C121 -6.07 7.34 19.20; C122 -5.22 6.36 18.67; C123 -5.83 5.07 18.24; O124 -3.96 6.52 18.50; H125 -7.79 9.16 19.91; H126 -6.63 10.51 20.11; H127 -7.17 10.03 18.50; H128 -7.12 7.07 19.26; H129 -6.14 5.13 17.19; H130 -5.12 4.24 18.34; H131 -6.72 4.85 18.82; C132 -1.99 9.21 20.64; O133 -1.42 9.97 21.28; C134 -3.60 7.24 21.18; O135 -3.96 6.79 22.17"}, "reactions": [{"sort": "exchange of its acac with the face's O–H", "equation": "O–H* + Ru(acac)₂(CO)₂ → O–Ru(acac)(CO)₂* + Hacac", "reacting_bonds": {"where_the_path's_search_began": "at an OH bonded to two Ta, with that group's own hydrogen", "bonds_to_form": ["H96–O106", "Ru103–O79"], "bonds_to_break": ["O79–H96"], "bonds_free_to_break_or_stay": ["Ru103–O106", "Ru103–O110"]}, "outcome": "Two saddles were found on the path.", "doubts": ["Some of these results are doubtful; see the notes after them."], "values": [{"quantity": "barrier, from the bound molecule to the highest saddle", "eV": {"r²SCAN+rVV10": 1.42, "HSE06-D3(BJ)": 1.29, "optB88-vdW": 1.42, "rev-vdW-DF2": 1.41, "ωB97M-V": 1.41}, "agreement": "The slab's 5 methods with dispersion span 0.13 eV, or 9% of r²SCAN+rVV10's value."}, {"quantity": "energy of the highest saddle, from the reactants apart", "eV": {"r²SCAN+rVV10": -0.31, "HSE06-D3(BJ)": -0.61, "optB88-vdW": -0.49, "rev-vdW-DF2": -0.08, "ωB97M-V": -0.39}, "agreement": "The slab's 5 methods with dispersion agree on the sign, and span 0.53 eV, or 171% of r²SCAN+rVV10's value."}, {"quantity": "reaction energy with all the products on the surface, from the reactants apart", "eV": {"r²SCAN+rVV10": -0.65, "HSE06-D3(BJ)": -0.74, "optB88-vdW": -0.77, "rev-vdW-DF2": -0.32, "ωB97M-V": -0.77}, "agreement": "The slab's 5 methods with dispersion agree on the sign, and span 0.45 eV, or 69% of r²SCAN+rVV10's value."}, {"quantity": "reaction energy with the by-product in the gas, from the reactants apart", "eV": {"r²SCAN+rVV10": -0.45, "HSE06-D3(BJ)": -0.73, "optB88-vdW": -0.52, "rev-vdW-DF2": -0.32, "ωB97M-V": -0.57}, "agreement": "The slab's 5 methods with dispersion agree on the sign, and span 0.41 eV, or 91% of r²SCAN+rVV10's value."}, {"quantity": "desorption energy of the by-product, which includes the surface's relaxation afterwards, with no barrier searched for", "eV": {"r²SCAN+rVV10": 0.2, "HSE06-D3(BJ)": 0.01, "optB88-vdW": 0.25, "rev-vdW-DF2": 0.0, "ωB97M-V": 0.19}, "agreement": "The slab's 5 methods with dispersion span 0.25 eV, or 125% of r²SCAN+rVV10's value."}], "notes": ["HSE06-D3(BJ)'s values are less sure, since the program warned of saddle 1 (dispersion reference change)."], "states": [{"state": "the path's start", "is": "a minimum", "energy_eV": -1.37, "lengths_Å": {"H96–O106": 1.77, "Ru103–O79": 3.92, "O79–H96": 0.97, "Ru103–O106": 2.09, "Ru103–O110": 2.04}, "bonded_neighbours_Å": {"O79": "H96 0.97, Ta62 2.07, Ta77 2.16", "H96": "O79 0.97", "Ru103": "C134 1.85, C132 1.87, O110 2.04, O124 2.06, O120 2.08, O106 2.09", "O106": "C105 1.30, Ru103 2.09", "O110": "C108 1.27, Ru103 2.04"}, "bader_charges_e": {"O79": -1.3, "H96": 0.63, "Ru103": 1.42, "O106": -1.22, "O110": -1.14, "sum over the atoms from the gas": 0.06}, "gap_eV": {"r²SCAN+rVV10": 3.28, "HSE06-D3(BJ)": 4.22}, "dipole_e_Å": 0.92}, {"state": "saddle 1", "is": "a saddle", "energy_eV": -0.31, "lengths_Å": {"H96–O106": 1.56, "Ru103–O79": 2.84, "O79–H96": 1.0, "Ru103–O106": 2.99, "Ru103–O110": 2.06}, "angles_deg": {"O79–H96–O106": 156, "Ru103–O106–H96": 61, "H96–O79–Ru103": 67, "O106–Ru103–O79": 51, "O110–Ru103–O79": 84}, "imaginary_wavenumber_per_cm": 54, "bonded_neighbours_Å": {"O79": "H96 1.00, Ta62 2.11, Ta77 2.20", "H96": "O79 1.00", "Ru103": "C134 1.79, C132 1.88, O124 2.05, O110 2.06, O120 2.06", "O106": "C105 1.28", "O110": "C108 1.28, Ru103 2.06"}, "bader_charges_e": {"O79": -1.3, "H96": 0.64, "Ru103": 1.36, "O106": -1.26, "O110": -1.18}, "gap_eV": {"r²SCAN+rVV10": 2.54, "HSE06-D3(BJ)": 3.49}, "dipole_e_Å": 0.85}, {"state": "intermediate 1", "is": "a minimum", "energy_eV": -0.56, "lengths_Å": {"H96–O106": 1.45, "Ru103–O79": 2.26, "O79–H96": 1.04, "Ru103–O106": 3.41, "Ru103–O110": 2.06}}, {"state": "saddle 2", "is": "a saddle", "energy_eV": -0.49, "lengths_Å": {"H96–O106": 1.15, "Ru103–O79": 2.23, "O79–H96": 1.27, "Ru103–O106": 3.36, "Ru103–O110": 2.07}, "angles_deg": {"O79–H96–O106": 163, "Ru103–O106–H96": 37, "H96–O79–Ru103": 88, "O106–Ru103–O79": 45, "O110–Ru103–O79": 82}, "imaginary_wavenumber_per_cm": 467, "bonded_neighbours_Å": {"O79": "Ta77 2.18, Ta62 2.18, Ru103 2.23", "H96": "O106 1.15", "Ru103": "C134 1.83, C132 1.87, O124 2.06, O110 2.07, O120 2.08, O79 2.23", "O106": "H96 1.15, C105 1.29", "O110": "C108 1.27, Ru103 2.07"}, "bader_charges_e": {"O79": -1.3, "H96": 0.64, "Ru103": 1.41, "O106": -1.24, "O110": -1.19}, "gap_eV": {"r²SCAN+rVV10": 3.09, "HSE06-D3(BJ)": 4.06}, "dipole_e_Å": 0.92}, {"state": "the path's end", "is": "a minimum", "energy_eV": -0.65, "lengths_Å": {"H96–O106": 1.0, "Ru103–O79": 2.18, "O79–H96": 2.21, "Ru103–O106": 3.54, "Ru103–O110": 2.08}, "bonded_neighbours_Å": {"O79": "Ta62 2.08, Ta77 2.08, Ru103 2.18", "H96": "O106 1.00", "Ru103": "C134 1.83, C132 1.87, O124 2.07, O120 2.08, O110 2.08, O79 2.18", "O106": "H96 1.00, C105 1.30", "O110": "C108 1.28, Ru103 2.08"}, "bader_charges_e": {"O79": -1.27, "H96": 0.66, "Ru103": 1.42, "O106": -1.2, "O110": -1.19}, "gap_eV": {"r²SCAN+rVV10": 2.93, "HSE06-D3(BJ)": 3.94}, "dipole_e_Å": 1.18}, {"state": "the surface after the step", "is": "a minimum", "lengths_Å": {"Ru103–O79": 2.1}, "bonded_neighbours_Å": {"O79": "Ta62 2.01, Ta77 2.06, Ru103 2.10", "Ru103": "C134 1.86, C132 1.87, O120 2.03, O124 2.07, O79 2.10, O71 2.12"}, "bader_charges_e": {"O79": -1.23, "Ru103": 1.4}, "gap_eV": {"r²SCAN+rVV10": 3.32, "HSE06-D3(BJ)": 4.23}, "band_edges_from_the_vacuum_eV": {"r²SCAN+rVV10": {"highest_filled": -5.66, "lowest_empty": -2.34}, "HSE06-D3(BJ)": {"highest_filled": -6.25, "lowest_empty": -2.01}}, "dipole_e_Å": 0.74, "other_bonds_since_the_reactants": "O71–Ru103 formed"}, {"state": "the leaving gas", "is": "a molecule of C₅H₈O₂", "lengths_Å": {"H96–O106": 1.03}, "bonded_neighbours_Å": {"H96": "O106 1.03", "O106": "H96 1.03, C105 1.31", "O110": "C108 1.25"}, "bader_charges_e": {"H96": 0.64, "O106": -1.2, "O110": -1.2}, "homo_lumo_gap_eV": {"r²SCAN+rVV10": 4.08, "HSE06-D3(BJ)": 4.96}}], "vibrations_at_its_top": {"method": "r²SCAN+rVV10, harmonic, with imaginary wavenumbers written as negative", "moving_atoms": "C12H18O6Ru", "zero_point_energy_less_the_reactants_eV": 0.03, "wavenumbers_per_cm": [3675, 3335, 3291, 3199, 3171, 3154, 3145, 3143, 3130, 3099, 3098, 3090, 3077, 3034, 3031, 3022, 3015, 2878, 2115, 2046, 1594, 1580, 1556, 1556, 1492, 1483, 1473, 1470, 1468, 1466, 1461, 1449, 1433, 1418, 1381, 1377, 1375, 1373, 1291, 1269, 1234, 1226, 1112, 1066, 1049, 1045, 1043, 1042, 1038, 1035, 1028, 1027, 978, 965, 953, 949, 921, 840, 824, 798, 757, 707, 684, 683, 670, 656, 652, 643, 614, 583, 572, 570, 556, 553, 532, 496, 468, 452, 436, 425, 405, 397, 303, 280, 270, 245, 241, 228, 213, 198, 184, 177, 164, 147, 122, 120, 112, 99, 95, 94, 77, 73, 66, 62, 58, 57, 48, 31, 22, -53, -74]}, "positions_Å": {"saddle 1": "Ta62 8.18 10.17 14.16; Ta77 6.04 11.76 16.00; O79 7.99 10.76 16.18; H96 7.96 10.00 16.82; Ru103 9.36 11.30 18.61; C104 6.72 6.94 18.47; C105 7.79 7.97 18.26; O106 7.37 9.16 18.00; C107 9.12 7.59 18.34; C108 10.29 8.36 18.20; C109 11.59 7.60 18.14; O110 10.44 9.62 18.11; H111 6.04 6.92 17.62; H112 6.12 7.22 19.34; H113 7.14 5.94 18.63; H114 9.30 6.53 18.46; H115 12.42 8.28 17.98; H116 11.74 7.06 19.09; H117 11.56 6.86 17.34; C118 6.42 14.14 20.01; C119 7.28 12.92 19.98; O120 8.19 12.94 19.07; C121 7.05 11.91 20.91; C122 7.69 10.67 20.98; C123 7.31 9.69 22.06; O124 8.59 10.24 20.19; H125 5.71 14.12 20.83; H126 7.03 15.05 20.07; H127 5.87 14.19 19.06; H128 6.27 12.09 21.63; H129 7.06 8.74 21.60; H130 8.17 9.52 22.71; H131 6.47 10.04 22.66; C132 10.13 12.19 17.14; O133 10.66 12.76 16.31; C134 10.71 11.92 19.62; O135 11.57 12.31 20.27", "the surface after the step": "Ta62 8.13 10.28 14.13; O71 8.71 8.54 14.98; Ta77 6.14 11.72 16.07; O79 7.91 10.66 16.09; Ru103 9.12 9.19 16.95; C118 8.34 10.73 20.89; C119 8.26 9.82 19.70; O120 9.06 10.13 18.76; C121 7.33 8.77 19.70; C122 6.92 8.03 18.60; C123 5.85 6.99 18.73; O124 7.37 8.20 17.40; H125 7.94 10.26 21.78; H126 9.37 11.05 21.05; H127 7.74 11.62 20.67; H128 6.82 8.57 20.64; H129 4.99 7.28 18.12; H130 6.23 6.05 18.32; H131 5.55 6.85 19.76; C132 10.68 10.16 16.59; O133 11.62 10.80 16.48; C134 10.15 7.80 17.61; O135 10.78 6.94 18.04"}, "notes_on_the_results": {"doubts": ["In saddle 1 the molecule comes within 2.7 Å of its periodic image, so the values are those of a crowded layer.", "At saddle 1 none of the step's own bonds is clearly forming or breaking: each is either well beyond a bond's length or little changed by the unstable mode, in which O106 moves most. So it's either a very loose saddle or that of another motion on the way, such as a group's turning. Values that rest on it are this path's, and a better path may lie lower."]}}, {"sort": "scission of its Ru–acac bond", "equation": "Ru(acac)₂(CO)₂ → Ru(acac)(CO)₂* + acac*", "outcome": "DFT joined no sound path from the reactants to the product. Nor did it find a saddle near the proposed top. The product has a lower form, which a learned potential found and DFT relaxed, and the way to it wasn't calculated. The reaction energy is that form's.", "doubts": ["Some of these results are doubtful; see the notes after them."], "values": [{"quantity": "barrier, from the bound molecule to the constrained top", "eV": {"r²SCAN+rVV10": 2.12, "HSE06-D3(BJ)": 1.78, "optB88-vdW": 2.05, "rev-vdW-DF2": 2.04, "ωB97M-V": 2.22}, "agreement": "The slab's 5 methods with dispersion span 0.44 eV, or 21% of r²SCAN+rVV10's value."}, {"quantity": "energy of the constrained top, from the reactants apart", "eV": {"r²SCAN+rVV10": 0.4, "HSE06-D3(BJ)": -0.12, "optB88-vdW": 0.14, "rev-vdW-DF2": 0.56, "ωB97M-V": 0.43}, "agreement": "The slab's 5 methods with dispersion disagree on the sign, and span 0.68 eV, or 170% of r²SCAN+rVV10's value."}, {"quantity": "reaction energy with all the products on the surface, from the reactants apart", "eV": {"r²SCAN+rVV10": -0.34, "HSE06-D3(BJ)": -0.52, "optB88-vdW": -0.55, "rev-vdW-DF2": -0.08, "ωB97M-V": -0.44}, "agreement": "The slab's 5 methods with dispersion agree on the sign, and span 0.47 eV, or 138% of r²SCAN+rVV10's value."}], "notes": ["HSE06-D3(BJ)'s values are less sure, since the program warned of the settled product (dispersion reference change)."], "states": [{"state": "the constrained top", "lengths_Å": {"Ru103–O79": 2.05, "O110–Ta77": 2.91, "Ru103–O106": 4.93, "Ru103–O110": 3.82, "O79–Ta77": 3.66}, "bonded_neighbours_Å": {"Ta77": "O94 1.82, O69 1.82, O68 1.95, O67 1.98, O84 2.08", "O79": "H96 1.00, Ru103 2.05, Ta62 2.09", "Ru103": "C132 1.79, C134 1.88, O124 2.01, O120 2.04, O79 2.05", "O106": "C105 1.26", "O110": "C108 1.29"}, "bader_charges_e": {"Ta77": 2.99, "O79": -1.22, "Ru103": 1.35, "O106": -1.23, "O110": -1.28}, "gap_eV": {"r²SCAN+rVV10": 2.24, "HSE06-D3(BJ)": 3.19}, "dipole_e_Å": 0.48}, {"state": "the settled product", "bonded_neighbours_Å": {"Ta77": "O69 1.89, O94 1.91, O68 1.93, O120 2.02, O67 2.03, O84 2.11", "O79": "H96 0.97, Ru103 2.14, Ta62 2.14", "Ru103": "C134 1.81, C132 1.87, O106 2.04, O110 2.06, O79 2.14, O70 2.35", "O120": "C119 1.30, Ta77 2.02", "O124": "C122 1.24"}, "bader_charges_e": {"Ta77": 3.1, "O79": -1.17, "Ru103": 1.39, "O120": -1.26, "O124": -1.2}, "gap_eV": {"r²SCAN+rVV10": 3.19, "HSE06-D3(BJ)": 4.02}, "dipole_e_Å": 0.82}], "notes_on_the_results": {"doubts": ["Its top is no saddle, but a structure on the way that stands in for one, so it's rough."]}}], "other_sorts_that_were_searched": [{"sort": "loss of its CO to the gas", "equation": "Ru(acac)₂(CO)₂ → Ru(acac)₂(CO)* + CO", "outcome": "The potential ranked it behind those above, so DFT didn't follow it."}], "rates": {"about": "Rates are by transition-state theory, from each named method's energies on r²SCAN+rVV10's structures, with a value for each temperature. The spread is the range of the methods' logarithms. rev-vdW-DF2 and optB88-vdW are close kin, so their agreement shows little. Gases are ideal, with their translation, rigid rotation, symmetry number and spin. Calculated vibrations are r²SCAN+rVV10's harmonic ones, of the whole molecule and of the surface's light atoms that it engages. A small imaginary one counts as real, and any under 50 cm⁻¹ is raised to that. Estimated vibrations come from a rule of ours, which turns a gas's rigid motions into soft vibrations and is fitted to calculated ones, so their prefactors are only typical ones. On 919 calculated states, most of them outside that fit, it misses the free energy's thermal part by 12% on average (about 13-fold in a rate at 280 °C), and by far more with bulky ligands, so it's shifted to match a like calculated state where there is one. Every site is taken to cover 0.2 nm², to match the calculated one, to ignore its neighbours and to trap each molecule that strikes it while it's empty. Desorption follows from that by detailed balance. “At once” marks a constant over kT/h, about 10¹³ s⁻¹, where this theory fails and no spread is given. A reaction's rate is how fast an unreacted site is converted for good, if that were its only reaction. A product can fall back until its by-product leaves, or until a further step uses it up, which is assumed to take a second. Only the time that a site spends unreacted is counted, so a rate can exceed that step's. The rate includes the wait for a molecule, so it can't exceed the collisions, and methods that all reach that limit may still differ on the barrier. Tunnelling, other conformers and a weakly bound molecule's free gliding are left out, so the spread isn't the whole error. These are single steps on an ideal face, and not rates of growth.", "celsius": [150, 250, 350, 450], "gas_pressure_Pa": 10, "log10_collisions_with_a_site_per_second": [4.1, 4.1, 4.0, 4.0], "the_whole_molecule": {"vibrations": "calculated", "entropy_of_adsorption_J_per_mol_K_at_250_C_and_1_bar": -257, "desorption": {"log10_prefactor_per_second_at_250_C": 21.3, "arrhenius_activation_energy_eV_at_250_C": {"r²SCAN+rVV10": 1.64, "rev-vdW-DF2": 1.4, "optB88-vdW": 1.82, "HSE06-D3(BJ)": 1.82, "ωB97M-V": 1.71}, "log10_rate_constant_per_second": {"r²SCAN+rVV10": [1.8, 5.5, 8.0, 9.9], "rev-vdW-DF2": [4.6, 7.8, 10.0, 11.5], "optB88-vdW": [-0.4, 3.7, 6.6, 8.6], "HSE06-D3(BJ)": [-0.3, 3.8, 6.6, 8.6], "ωB97M-V": [0.9, 4.8, 7.5, 9.4], "spread": [5.0, 4.1, 3.4, 2.9]}}, "log10_share_of_sites_taken_if_it_did_not_react": {"r²SCAN+rVV10": [0.0, -1.4, -4.0, -5.8], "rev-vdW-DF2": [-0.6, -3.8, -5.9, -7.5], "optB88-vdW": [0.0, -0.2, -2.5, -4.5], "HSE06-D3(BJ)": [0.0, -0.2, -2.6, -4.6], "ωB97M-V": [0.0, -0.8, -3.4, -5.4], "spread": [0.6, 3.6, 3.4, 3.0]}}, "reactions": [{"equation": "O–H* + Ru(acac)₂(CO)₂ → O–Ru(acac)(CO)₂* + Hacac", "vibrations": "calculated", "over_its_transition_state_from_the_bound_molecule": {"log10_prefactor_per_second_at_250_C": 13.5, "arrhenius_activation_energy_eV_at_250_C": {"r²SCAN+rVV10": 1.4, "rev-vdW-DF2": 1.39, "optB88-vdW": 1.4, "HSE06-D3(BJ)": 1.27, "ωB97M-V": 1.39}, "log10_rate_constant_per_second": {"r²SCAN+rVV10": [-3.2, 0.0, 2.1, 3.7], "rev-vdW-DF2": [-3.1, 0.1, 2.2, 3.8], "optB88-vdW": [-3.2, 0.0, 2.1, 3.7], "HSE06-D3(BJ)": [-1.7, 1.2, 3.2, 4.6], "ωB97M-V": [-3.1, 0.1, 2.2, 3.8], "spread": [1.5, 1.2, 1.1, 0.9]}}, "log10_reverse_rate_constant_per_second": {"r²SCAN+rVV10": [9.7, 10.4, 10.9, 11.2], "rev-vdW-DF2": [10.9, 11.4, 11.7, 11.9], "optB88-vdW": [10.4, 11.0, 11.4, 11.7], "HSE06-D3(BJ)": [12.2, 12.4, 12.6, 12.7], "ωB97M-V": [9.2, 10.0, 10.6, 11.0], "spread": [3.0, 2.4, 2.0, 1.7]}, "desorption_of_its_by_product": "at once", "log10_chance_that_a_colliding_molecule_reacts_before_it_leaves": {"r²SCAN+rVV10": [-5.0, -5.6, -5.9, -6.2], "rev-vdW-DF2": [-7.7, -7.8, -7.8, -7.7], "optB88-vdW": [-2.8, -3.8, -4.4, -4.9], "HSE06-D3(BJ)": [-1.4, -2.6, -3.4, -4.0], "ωB97M-V": [-4.0, -4.8, -5.3, -5.6], "spread": [6.3, 5.2, 4.4, 3.7]}, "log10_rate_per_site_per_second_if_it_were_the_only_reaction": {"r²SCAN+rVV10": [-3.2, -1.5, -1.9, -2.1], "rev-vdW-DF2": [-3.7, -3.7, -3.7, -3.7], "optB88-vdW": [-3.2, -0.2, -0.4, -0.8], "HSE06-D3(BJ)": [-1.7, 1.0, 0.6, 0.0], "ωB97M-V": [-3.1, -0.7, -1.2, -1.6], "spread": [2.0, 4.7, 4.3, 3.7]}}, {"equation": "Ru(acac)₂(CO)₂ → Ru(acac)(CO)₂* + acac*", "note": "A constrained structure stands in for its transition state, so its rate is rough. By r²SCAN+rVV10 at 150 °C its product mostly falls back, so its rate rests on the assumed further step, and would be higher if that is quicker.", "vibrations": "calculated and estimated", "over_its_transition_state_from_the_bound_molecule": {"log10_prefactor_per_second_at_250_C": 13.5, "log10_rate_constant_per_second": {"r²SCAN+rVV10": [-11.6, -6.8, -3.6, -1.2], "rev-vdW-DF2": [-10.6, -6.0, -2.9, -0.6], "optB88-vdW": [-10.8, -6.1, -3.0, -0.7], "HSE06-D3(BJ)": [-7.6, -3.5, -0.8, 1.2], "ωB97M-V": [-12.8, -7.7, -4.3, -1.9], "spread": [5.2, 4.2, 3.5, 3.1]}}, "log10_rate_per_site_per_second_if_it_were_the_only_reaction": {"r²SCAN+rVV10": [-15.4, -13.9, -14.4, -14.7], "rev-vdW-DF2": [-16.2, -16.3, -16.4, -16.5], "optB88-vdW": [-15.1, -12.3, -12.6, -13.2], "HSE06-D3(BJ)": [-15.3, -12.5, -12.9, -13.4], "ωB97M-V": [-15.1, -12.9, -13.5, -14.0], "spread": [1.1, 4.0, 3.8, 3.3]}}]}, "notes_on_the_results": {"doubts": ["The bound molecule comes within 3.0 Å of its periodic image, so its energy includes that contact.", "D3's coefficients for Ru switch near these structures, by a step of about 0.08 eV for each such atom, so HSE06-D3(BJ)'s values are less sure."]}, "run_times": ["placing of the adsorbate's starts, by geometry alone: 6 s on 4 vCPUs (Intel Xeon).", "relaxations with a learned potential, and not DFT, 2 runs (135 atoms): 4 to 65 s each on one shared H100.", "anneals by molecular dynamics, and relaxations with a learned potential, and not DFT, 4 runs (120 to 135 atoms): 21 to 94 s each on one shared H100.", "search for poses with the learned potential PET-MAD-S 1.6.0 and D3 (135 atoms): 1,656 s on 16 vCPUs (AMD EPYC).", "r²SCAN+rVV10 relaxation, with the learned potential PET-MAD choosing the steps, 17 runs (102 to 135 atoms): 52 to 486 s each on 16 vCPUs (AMD EPYC, Intel Xeon).", "r²SCAN+rVV10 single point, with a search for lower electronic states, 23 runs (102 to 135 atoms): 98 to 1,168 s each on 16 vCPUs (AMD EPYC, Intel Xeon).", "r²SCAN+rVV10 relaxation of a molecule in the DFT code, with the learned potential PET-MAD choosing the steps (33 atoms): 293 s on 16 vCPUs (AMD EPYC).", "r²SCAN+rVV10 single point of a molecule in the DFT code, with a search for lower electronic states (33 atoms): 55 s on 16 vCPUs (AMD EPYC).", "search for the step's paths with the learned potential PET-MAD and D3(BJ), 3 runs (135 atoms): 4,857 to 8,091 s each on 32 vCPUs (AMD EPYC, Intel Xeon).", "first guesses at the step's saddles with the learned potential PET-MAD and D3(BJ), 3 runs (135 atoms): 463 to 516 s each on 16 vCPUs (AMD EPYC, Intel Xeon).", "searches for saddles and their ends with a learned potential, and not DFT, 8 runs (135 atoms): 48 to 668 s each on one shared H100.", "turning groups about their bonds, with no energies, 2 runs: 2 s each on 4 vCPUs (AMD EPYC).", "checks of the proposed structures with the learned potential PET-MAD and D3(BJ), 2 runs (135 atoms): 394 to 717 s each on 8 vCPUs (AMD EPYC).", "r²SCAN+rVV10 search for saddles and their ends in the DFT code, with the learned potential PET-MAD choosing the steps, 2 runs (135 atoms): 2,001 to 3,587 s each on 32 vCPUs (AMD EPYC).", "r²SCAN+rVV10 search for saddles and their ends in the DFT code, with the learned potential PET-MAD choosing the steps, 3 runs (135 atoms): 1,609 to 3,532 s each on 16 vCPUs (AMD EPYC).", "r²SCAN+rVV10 relaxation of a molecule in the DFT code, with the learned potential PET-MAD choosing the steps, 2 runs (15 atoms): 82 to 205 s each on 8 vCPUs (Intel Xeon).", "r²SCAN+rVV10 single point of a molecule in the DFT code, with a search for lower electronic states, 2 runs (15 atoms): 51 to 191 s each on 8 vCPUs (Intel Xeon).", "rev-vdW-DF2 single point of a molecule in the DFT code, with a search for lower electronic states (33 atoms): 26 s on 16 vCPUs (AMD EPYC).", "optB88-vdW single point of a molecule in the DFT code, with a search for lower electronic states (33 atoms): 89 s on 16 vCPUs (Intel Xeon).", "HSE06-D3(BJ) single point of a molecule in the DFT code, with a search for lower electronic states (33 atoms): 57 s on 16 vCPUs (AMD EPYC).", "ωB97M-V single point of a molecule in the DFT code, with a search for lower electronic states (33 atoms): 780 s on 16 vCPUs (Intel Xeon).", "rev-vdW-DF2 single point of a molecule in the DFT code, with a search for lower electronic states, 2 runs (15 atoms): 20 to 57 s each on 8 vCPUs (AMD EPYC, Intel Xeon).", "optB88-vdW single point of a molecule in the DFT code, with a search for lower electronic states, 2 runs (15 atoms): 19 to 69 s each on 8 vCPUs (AMD EPYC, Intel Xeon).", "HSE06-D3(BJ) single point of a molecule in the DFT code, with a search for lower electronic states, 2 runs (15 atoms): 87 to 207 s each on 8 vCPUs (Intel Xeon).", "ωB97M-V single point of a molecule in the DFT code, with a search for lower electronic states, 2 runs (15 atoms): 63 to 247 s each on 8 vCPUs (AMD EPYC, Intel Xeon).", "rev-vdW-DF2 single point, with a search for lower electronic states, 5 runs (102 to 135 atoms): 52 to 629 s each on 16 vCPUs (AMD EPYC, Intel Xeon).", "optB88-vdW single point, with a search for lower electronic states, 5 runs (102 to 135 atoms): 73 to 223 s each on 16 vCPUs (AMD EPYC, Intel Xeon).", "HSE06-D3(BJ) single point, with a search for lower electronic states (102 atoms): 20 s on one H200.", "ωB97M-V single point, with a search for lower electronic states (102 atoms): 54 s on one H200.", "rev-vdW-DF2 single points on 6 structures in the DFT code, with a search for lower electronic states (135 atoms): 635 s on 16 vCPUs (Intel Xeon).", "optB88-vdW single points on 6 structures in the DFT code, with a search for lower electronic states (135 atoms): 843 s on 16 vCPUs (AMD EPYC).", "HSE06-D3(BJ) single points on 6 structures in the DFT code, with a search for lower electronic states (135 atoms): 6,596 s on 16 vCPUs (Intel Xeon).", "ωB97M-V single points on 6 structures in the DFT code, with a search for lower electronic states (135 atoms): 13,173 s on 16 vCPUs (AMD EPYC).", "search for the lowest product with the learned potential PET-MAD and D3(BJ) (135 atoms): 527 s on 16 vCPUs (Intel Xeon).", "r²SCAN+rVV10 search near a path's top in the DFT code, with the learned potential PET-MAD choosing the steps (135 atoms): 979 s on 16 vCPUs (Intel Xeon).", "HSE06-D3(BJ) single point, with a search for lower electronic states, 4 runs (135 atoms): 551 to 596 s each on 16 vCPUs (AMD EPYC).", "ωB97M-V single point, with a search for lower electronic states, 4 runs (135 atoms): 2,055 to 5,948 s each on 16 vCPUs (AMD EPYC, Intel Xeon).", "rev-vdW-DF2 single points on 5 structures in the DFT code, with a search for lower electronic states (135 atoms): 522 s on 16 vCPUs (AMD EPYC).", "optB88-vdW single points on 5 structures in the DFT code, with a search for lower electronic states (135 atoms): 389 s on 16 vCPUs (AMD EPYC).", "HSE06-D3(BJ) single points on 5 structures in the DFT code, with a search for lower electronic states (135 atoms): 2,663 s on 16 vCPUs (AMD EPYC).", "ωB97M-V single points on 5 structures in the DFT code, with a search for lower electronic states (135 atoms): 17,618 s on 16 vCPUs (Intel Xeon).", "r²SCAN+rVV10 force constants by finite differences in the DFT code, 23 runs (33 to 135 atoms): 336 to 2,663 s each on 16 vCPUs (AMD EPYC, Intel Xeon).", "r²SCAN+rVV10 force constants by finite differences in the DFT code (15 atoms): 932 s on 8 vCPUs (Intel Xeon)."]}